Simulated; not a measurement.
{"formula": "Zr2MoPt", "space_group": "P4/mmm", "property": "plasma frequency and Fermi velocity", "method": {"name": "r²SCAN", "program": "The DFT code and BoltzTraP2 26.3.1", "known_error": "In our tests on 28 metals, its plasma frequencies missed the measured ones by 13% in the median and were mostly too high, most of all in the magnets Fe and FeSn, at 1.7 and 2.6 times the measured."}, "notes": ["BoltzTraP2 interpolated the bands from 605 irreducible k-points. The sums over the Fermi surface are at 300 K, without spin–orbit coupling. The plasma frequency is Drude's, unscreened. All electrons are taken to have one mean free path λ, which isn't calculated. Correlations that make electrons heavier are left out."], "structure": {"cell": {"a": 3.365, "c": 6.525}, "sites": [["Zr", "2g", 0, 0, 0.2443], ["Mo", "1c", 0.5, 0.5, 0], ["Pt", "1d", 0.5, 0.5, 0.5]], "relaxed_in": "r²SCAN", "starting_structure": "a calculated one from the Alexandria database"}, "values": {"plasma_frequency_eV": 4.59, "rms_fermi_velocity_1e5_m_per_s": 4.84, "resistivity_times_mean_free_path_1e-16_ohm_m2": 13.3, "lowest_plasma_frequency_eV": 4.27, "highest_plasma_frequency_eV": 4.74, "resistivity_times_mean_free_path_along_best_axis_1e-16_ohm_m2": 12.0, "resistivity_times_mean_free_path_along_worst_axis_1e-16_ohm_m2": 17.0}, "ground_state": {"method": "r²SCAN", "program": "dft", "energy_above_hull_meV_per_atom": 38, "magnetic_order": "none"}, "notes_on_the_results": {"notes": ["The plasma frequency is 4.74 eV in the ab plane and 4.27 along c, with a root mean square of 4.59. On their own k-mesh, these sums have 0.64 states per eV and atom at the Fermi level.", "The resistivity times λ is 12.0 × 10⁻¹⁶ Ω m² in the ab plane and 17.0 along c, with a harmonic mean of 13.3."]}, "run_times": {"this_property": ["r²SCAN single point with band energies, 5 runs (4 atoms, 576 k-points): from 10 s (bands at 105 k-points) to 18 s (bands at 320 k-points) on 4 vCPUs (AMD EPYC), summing to 66 s.", "BoltzTraP2, band interpolation and Boltzmann transport, 3 runs (4 atoms, 5 bands): from 7 s (256 irreducible k-points) to 9 s (605 irreducible k-points) on 4 vCPUs (Intel Xeon), summing to 24 s.", "Together these used 6.0 vCPU-minutes."]}}